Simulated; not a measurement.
{"material": "amorphous SiO₂/largely crystalline HfO₂ with an oxide layer of 75% Ti and 25% Mo", "family": "dipole layers between amorphous silica and largely crystalline hafnia", "design": {"dopant": "Ti", "codopant": "Mo", "share": 25}, "added_cations_1e14_per_cm2": {"Mo": 1.81, "Ti": 5.44}, "method": "Learned potentials made this structure. NEP89 quenched the two films, and PET-MAD relaxed them, and then, with every mass set to 25 u, melted the middle of the stack at 5000 K, held it at 3200 K for 4.5 ps, cooled it to 1400 K in 9 ps and then to 100 K, and relaxed it. r²SCAN at 500 eV (PAW, Γ point, dipole correction) then relaxed it for up to 12 steps, towards 0.12 eV/Å. Atoms tagged 0 stayed where the potentials put them, and those tagged 2 moved as one body. The undoped stacks' and crystalline oxides' values were calculated beforehand in the DFT code, with the same PAW files. A threshold shift is the vacuum step of a blank, which is the same stack with a layer of HfO₂, less this stack's.", "check_against_measurements": "This method missed its check: for six elements, differences between mean shifts were 0.32 V off, where 0.25 was allowed and predicting no change gives 0.44. That supports a large change's direction, and not its size. The other quantities are unchecked. No measured shift was compared for Mo. Measured with Ti alone, in other stacks: about +0.25 V for 1 nm of its oxide (Maeng et al., Applied Physics Letters 96, 082905, 2010).", "limits": "There is no silicon channel, gate metal or fixed charge, and the layer was put at the interface by hand. The potentials have no explicit long-range electrostatics. PET-MAD's energies favour large dipoles more than r²SCAN's do, so it probably exaggerates differences between layers. The slab's free faces can set its gap. The melt's height is fixed by an assumed volume for each oxide, which the added thickness mostly repeats.", "note": "This is one small glass. Its step scatters from glass to glass by 0.6 to 1.2 V, depending on the layer, so only the mean of many is a prediction. A state's shares are as the DFT code divides it among the atoms, and another division would give other shares.", "zero_of_the_shifts": "The blank only adds HfO₂ to HfO₂, which should shift nothing, yet its vacuum step lies 0.26 ± 0.05 V from that of the stack with no layer, for an unknown cause. So the zero of these shifts is unsure by about that much, and those from the blank were mostly more negative than the measured ones. This layer's mean shift is negative from the blank and positive from the stack with no layer, so the calculation doesn't show which way it moves a threshold.", "threshold_shift_of_all_cells_V": {"mean": -0.128, "standard_error": 0.061, "cells": 125, "mean_from_the_stack_with_no_layer": 0.131}, "r2SCAN": {"vacuum_step_hafnia_less_silica_eV": -0.949, "slab_gap_eV": 1.594, "highest_filled_state_shares": {"Si": 0.0, "O": 0.96, "Hf": 0.04, "Ti": 0.0, "Mo": 0.0}, "lowest_empty_state_shares": {"Si": 0.0, "O": 0.37, "Hf": 0.02, "Ti": 0.05, "Mo": 0.56}, "threshold_shift_V": -0.595, "largest_force_left_eV_per_angstrom": 0.052, "dopants": {"Mo": {"effective_coordination_number": 3.95, "oxygen_bond_angstrom": 1.797, "share_of_its_oxygens_on_Si": 0.0, "share_of_its_oxygens_on_Hf": 0.44}, "Ti": {"effective_coordination_number": 4.52, "oxygen_bond_angstrom": 1.876, "share_of_its_oxygens_on_Si": 0.21, "share_of_its_oxygens_on_Hf": 0.67}}, "Si_O_Si_bridges": 45, "oxygens_on_one_Si": 6, "O_O_bonds": 0}, "structure_from_the_learned_potentials": {"cell_angstrom": [10.5, 10.5, 29.0], "elements": "Si O Si Si Si O O O O Si O O Si O O O O O Si O O Si O O Si Si O Si O Si O O O O Si O O Si O Si O O O Si Si O Si Si Si O Si O O O Si O O O O O O O O Si O O O O O Si O O Hf O Hf O O O O O O Hf O O O Hf Hf O Hf O O Hf Hf Hf O O Hf O Hf O O Hf Hf Hf O Hf O O O Hf O O Hf Hf Hf O O O O O O Hf O O Hf O O O O O O O O O O Hf O O Hf Hf O O O O O O O O O O O Ti O O O O Mo O O Ti O Ti O O Ti Ti O Ti Mo O", "tags": "00001001110001000001110011011001110110111000011011000011100110111100100022121212221221212222211121112112212222112212212112211122222111111211111111111111111111111111111111", "positions_angstrom": [[8.664, 9.329, 6.085], [10.185, 8.838, 6.024], [7.684, 6.596, 5.938], [7.259, 2.282, 8.364], [7.908, 8.803, 11.434], [2.057, 10.131, 6.006], [5.978, 1.662, 7.57], [2.639, 5.41, 10.895], [3.811, 7.598, 11.669], [2.732, 2.342, 9.012], [9.453, 3.037, 5.091], [3.985, 9.291, 7.481], [4.941, 5.082, 6.111], [10.405, 0.021, 9.379], [10.035, 4.465, 7.34], [1.264, 8.725, 8.07], [8.048, 9.364, 7.605], [1.68, 3.224, 8.137], [7.469, 8.053, 8.405], [3.966, 10.012, 12.59], [3.543, 7.288, 9.187], [1.144, 1.634, 14.785], [6.226, 5.941, 5.595], [8.746, 0.332, 5.475], [5.212, 4.371, 9.064], [3.818, 6.422, 10.539], [8.416, 2.32, 7.249], [9.254, 0.771, 10.273], [4.088, 3.206, 9.257], [5.539, 1.998, 6.025], [4.389, 0.881, 5.754], [0.407, 6.199, 12.158], [0.155, 8.113, 10.442], [7.954, 1.388, 9.529], [3.386, 0.126, 6.796], [2.111, 1.956, 10.498], [0.392, 4.951, 9.762], [2.026, 5.938, 5.959], [8.701, 10.207, 11.346], [3.62, 9.192, 11.253], [6.692, 3.674, 9.004], [6.88, 1.986, 5.102], [7.811, 8.13, 5.337], [4.512, 8.522, 8.783], [0.859, 4.606, 8.254], [10.034, 1.928, 11.079], [1.0, 2.22, 11.69], [1.22, 8.806, 6.448], [1.098, 5.106, 11.214], [5.112, 5.461, 10.284], [9.922, 4.499, 5.712], [8.8, 5.603, 5.316], [1.813, 5.718, 7.56], [5.887, 7.891, 8.264], [10.418, 7.716, 11.995], [1.044, 3.772, 12.091], [6.516, 9.072, 12.168], [4.932, 5.23, 7.715], [3.539, 5.602, 5.493], [2.197, 9.57, 10.533], [1.102, 1.478, 13.157], [0.9, 5.006, 5.195], [4.701, 9.493, 10.059], [0.916, 9.249, 9.563], [7.803, 8.135, 9.966], [8.838, 7.812, 12.331], [4.967, 3.49, 5.801], [1.839, 7.519, 5.706], [0.718, 8.613, 13.098], [8.409, 1.913, 5.678], [7.998, 6.759, 7.553], [3.024, 1.074, 8.039], [6.237, 5.262, 22.383], [7.348, 3.512, 22.092], [2.3, 0.045, 19.564], [10.07, 0.009, 21.895], [1.227, 6.646, 18.095], [7.679, 1.763, 23.906], [9.144, 5.065, 14.552], [4.87, 1.759, 23.858], [10.069, 3.505, 21.891], [3.572, 0.009, 23.481], [2.057, 2.902, 15.243], [2.1, 0.008, 22.089], [7.35, 0.014, 22.093], [0.27, 8.535, 18.426], [0.985, 1.759, 22.372], [4.273, 3.738, 19.012], [0.987, 8.759, 22.374], [2.428, 8.76, 23.904], [2.427, 1.762, 23.898], [8.824, 3.509, 23.479], [0.986, 5.258, 22.373], [7.713, 3.668, 19.882], [1.252, 1.751, 20.25], [1.112, 8.91, 20.163], [6.237, 8.763, 22.381], [1.558, 3.343, 18.134], [7.908, 7.055, 19.703], [6.697, 1.823, 20.205], [4.821, 0.012, 21.898], [2.855, 7.059, 17.006], [10.496, 5.033, 18.903], [8.824, 0.011, 23.481], [7.681, 5.26, 23.909], [10.186, 1.79, 17.74], [10.122, 1.76, 23.851], [4.871, 5.261, 23.857], [2.099, 7.009, 22.091], [6.234, 1.762, 22.382], [9.469, 3.227, 19.015], [1.481, 5.951, 15.572], [3.573, 7.008, 23.483], [3.57, 3.509, 23.482], [7.606, 10.436, 19.684], [10.067, 7.008, 21.891], [4.87, 8.759, 23.854], [9.353, 6.734, 18.085], [2.428, 5.259, 23.903], [6.922, 3.418, 14.934], [3.734, 1.544, 20.002], [8.826, 7.01, 23.482], [7.68, 8.766, 23.908], [1.824, 0.168, 15.255], [2.562, 3.295, 19.974], [1.407, 4.994, 20.267], [4.819, 7.01, 21.898], [10.122, 5.257, 23.848], [4.819, 3.509, 21.899], [2.1, 3.511, 22.086], [10.122, 8.754, 23.85], [3.469, 0.688, 17.728], [5.102, 2.36, 16.581], [3.816, 9.221, 19.878], [2.256, 8.941, 17.68], [9.985, 6.308, 16.075], [6.42, 5.362, 20.083], [7.349, 7.013, 22.098], [5.156, 1.826, 18.603], [5.316, 5.182, 18.142], [8.0, 6.904, 15.637], [8.917, 8.861, 19.4], [0.61, 0.139, 18.233], [6.523, 8.608, 20.252], [4.427, 2.836, 13.853], [5.952, 8.438, 14.694], [4.141, 6.791, 18.66], [8.912, 5.356, 20.15], [4.578, 0.271, 15.147], [2.815, 8.268, 15.239], [3.462, 5.04, 16.91], [3.457, 9.992, 16.408], [6.69, 3.596, 18.19], [0.051, 8.33, 16.07], [10.379, 4.508, 16.87], [8.516, 0.902, 18.238], [7.365, 5.17, 14.68], [4.713, 8.553, 16.973], [6.777, 5.597, 13.178], [1.23, 8.942, 14.792], [5.974, 10.376, 18.539], [1.851, 4.264, 16.41], [5.829, 5.743, 16.003], [6.54, 0.887, 13.815], [5.05, 8.494, 18.977], [6.307, 7.524, 16.178], [10.319, 1.712, 15.72], [5.564, 9.806, 13.527], [5.505, 2.048, 14.857], [6.639, 7.132, 18.098]]}, "structure_after_r2SCAN": {"cell_angstrom": [10.5, 10.5, 29.0], "elements": "Si O Si Si Si O O O O Si O O Si O O O O O Si O O Si O O Si Si O Si O Si O O O O Si O O Si O Si O O O Si Si O Si Si Si O Si O O O Si O O O O O O O O Si O O O O O Si O O Hf O Hf O O O O O O Hf O O O Hf Hf O Hf O O Hf Hf Hf O O Hf O Hf O O Hf Hf Hf O Hf O O O Hf O O Hf Hf Hf O O O O O O Hf O O Hf O O O O O O O O O O Hf O O Hf Hf O O O O O O O O O O O Ti O O O O Mo O O Ti O Ti O O Ti Ti O Ti Mo O", "tags": "00001001110001000001110011011001110110111000011011000011100110111100100022121212221221212222211121112112212222112212212112211122222111111211111111111111111111111111111111", "positions_angstrom": [[8.664, 9.329, 6.085], [10.185, 8.838, 6.024], [7.684, 6.596, 5.938], [7.259, 2.282, 8.364], [7.926, 8.795, 11.403], [2.057, 10.131, 6.006], [5.978, 1.662, 7.57], [2.615, 5.415, 10.878], [3.793, 7.597, 11.652], [2.744, 2.346, 8.994], [9.453, 3.037, 5.091], [3.985, 9.291, 7.481], [4.941, 5.082, 6.111], [10.371, -0.012, 9.362], [10.035, 4.465, 7.34], [1.264, 8.725, 8.07], [8.048, 9.364, 7.605], [1.68, 3.224, 8.137], [7.469, 8.053, 8.405], [3.941, 10.003, 12.57], [3.544, 7.284, 9.175], [1.21, 1.552, 14.64], [6.226, 5.941, 5.595], [8.746, 0.332, 5.475], [5.215, 4.372, 9.062], [3.803, 6.416, 10.529], [8.416, 2.32, 7.249], [9.237, 0.762, 10.254], [4.095, 3.205, 9.248], [5.539, 1.998, 6.025], [4.389, 0.881, 5.754], [0.362, 6.149, 12.139], [0.149, 8.05, 10.383], [7.925, 1.364, 9.521], [3.386, 0.126, 6.796], [2.124, 1.931, 10.458], [0.376, 4.92, 9.76], [2.026, 5.938, 5.959], [8.706, 10.208, 11.346], [3.587, 9.189, 11.236], [6.695, 3.676, 9.001], [6.88, 1.986, 5.102], [7.811, 8.13, 5.337], [4.512, 8.522, 8.783], [0.859, 4.606, 8.254], [10.027, 1.947, 11.002], [0.999, 2.19, 11.618], [1.22, 8.806, 6.448], [1.088, 5.07, 11.207], [5.099, 5.454, 10.287], [9.922, 4.499, 5.712], [8.8, 5.603, 5.316], [1.813, 5.718, 7.56], [5.887, 7.891, 8.264], [10.413, 7.67, 11.935], [1.065, 3.727, 12.072], [6.488, 9.036, 12.033], [4.932, 5.23, 7.715], [3.539, 5.602, 5.493], [2.158, 9.563, 10.531], [1.106, 1.367, 13.026], [0.9, 5.006, 5.195], [4.661, 9.508, 10.045], [0.893, 9.23, 9.553], [7.861, 8.111, 9.943], [8.851, 7.82, 12.319], [4.967, 3.49, 5.801], [1.839, 7.519, 5.706], [0.784, 8.578, 12.962], [8.409, 1.913, 5.678], [7.998, 6.759, 7.553], [3.024, 1.074, 8.039], [6.299, 5.172, 22.152], [7.41, 3.422, 21.862], [2.399, -0.055, 19.367], [10.132, -0.08, 21.664], [1.322, 6.568, 17.868], [7.741, 1.673, 23.676], [9.245, 5.06, 14.328], [4.932, 1.67, 23.628], [10.131, 3.415, 21.66], [3.634, -0.081, 23.251], [2.131, 2.828, 15.027], [2.162, -0.081, 21.859], [7.412, -0.076, 21.863], [0.36, 8.459, 18.226], [1.047, 1.669, 22.141], [4.353, 3.66, 18.799], [1.049, 8.669, 22.144], [2.49, 8.67, 23.674], [2.49, 1.672, 23.667], [8.886, 3.42, 23.249], [1.049, 5.168, 22.142], [7.811, 3.593, 19.672], [1.313, 1.666, 19.997], [1.213, 8.809, 19.951], [6.3, 8.674, 22.15], [1.649, 3.283, 17.912], [8.017, 6.972, 19.503], [6.786, 1.742, 19.982], [4.883, -0.078, 21.668], [2.953, 6.977, 16.786], [10.589, 4.962, 18.674], [8.886, -0.078, 23.251], [7.743, 5.171, 23.678], [10.303, 1.694, 17.596], [10.184, 1.67, 23.621], [4.933, 5.171, 23.627], [2.161, 6.919, 21.86], [6.296, 1.673, 22.152], [9.551, 3.17, 18.773], [1.6, 5.901, 15.366], [3.635, 6.919, 23.252], [3.632, 3.419, 23.251], [7.689, 10.347, 19.492], [10.129, 6.918, 21.66], [4.933, 8.669, 23.624], [9.448, 6.66, 17.873], [2.49, 5.169, 23.673], [7.028, 3.39, 14.713], [3.818, 1.468, 19.802], [8.889, 6.92, 23.252], [7.743, 8.676, 23.678], [1.937, 0.121, 15.114], [2.644, 3.211, 19.761], [1.486, 4.909, 20.043], [4.882, 6.92, 21.668], [10.184, 5.168, 23.617], [4.882, 3.42, 21.669], [2.162, 3.421, 21.856], [10.185, 8.665, 23.62], [3.558, 0.636, 17.538], [5.191, 2.346, 16.395], [3.916, 9.127, 19.669], [2.372, 8.859, 17.476], [10.096, 6.25, 15.863], [6.512, 5.277, 19.853], [7.411, 6.923, 21.868], [5.244, 1.749, 18.409], [5.404, 5.076, 17.916], [8.112, 6.857, 15.457], [9.011, 8.775, 19.204], [0.722, 0.024, 18.027], [6.617, 8.525, 20.041], [4.483, 2.849, 13.694], [6.118, 8.48, 14.569], [4.254, 6.707, 18.413], [9.01, 5.272, 19.93], [4.704, 0.266, 15.021], [2.941, 8.221, 15.042], [3.566, 4.958, 16.687], [3.585, 9.927, 16.234], [6.787, 3.515, 17.979], [0.165, 8.275, 15.877], [10.485, 4.457, 16.635], [8.644, 0.799, 18.072], [7.464, 5.152, 14.471], [4.822, 8.502, 16.777], [6.875, 5.603, 12.98], [1.35, 8.9, 14.636], [6.075, 10.302, 18.327], [1.946, 4.197, 16.191], [5.923, 5.716, 15.76], [6.571, 0.898, 13.579], [5.153, 8.407, 18.77], [6.431, 7.481, 16.007], [10.397, 1.619, 15.577], [5.601, 9.813, 13.418], [5.598, 2.07, 14.662], [6.751, 7.077, 17.891]]}, "run_times": ["melt and quench of 2 cells with the learned potential PET-MAD, 64 runs (170 atoms): 2,052 to 5,872 s each on 4 vCPUs (AMD EPYC, Intel Xeon).", "r²SCAN relaxation, 127 runs (170 atoms): 117 to 719 s each on 16 vCPUs (AMD EPYC, Intel Xeon).", "HSE06 single point, 4 runs (170 atoms): 478 to 1,026 s each on 16 vCPUs (AMD EPYC, Intel Xeon)."]}